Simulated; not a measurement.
{"series": "Capture at the levels of O_C–O_C in 4H-SiC", "what_changes": "the charge", "about": "These values are gathered from the members' own records, and the series may have further members that aren't given here. A pair of members is compared in the methods that have both. The methods disagree on it if two put it in opposite orders, each by more than any stated margin, and it's otherwise too close to tell if one is within that margin. Signs are counted likewise. A percentage is null where the mean size is within the margin. Agreement between methods doesn't show that they're right.", "quantities": [{"quantity": "the level above the valence band, in eV", "methods_and_checks": ["DFT, in supercells of 120 to 224 sites, with the screened hybrid HSE06, r²SCAN with 1/ε∞ of exact exchange (DD-r²SCAN), the middle-range hybrid HISS and plain r²SCAN. Each has its own band edges and its own curves, along the line between the two charges' minima. A small v is a vacancy. HSE06's levels passed their lab check, missing 55 measured ones, mostly in Si, Ge and GaN, by 0.13 eV on average (10% of the gap), while HISS's and r²SCAN's failed it. HSE06's differences within a host missed by 0.14 eV, nearly their own mean size, its only three in oxides were about 0.4 eV too shallow, and no gate oxide or silicon nitride was checked."], "members": [{"member": "(+3/+2)", "note": "It lies on the hexagonal site of C and the hexagonal site of C. +3 is never the stable charge. Its own record has further notes. It's outside the gap in r²SCAN.", "DD-r²SCAN": 0.33, "HISS": 0.4, "r²SCAN": -0.14}, {"member": "(+2/+1)", "note": "It lies on the hexagonal site of C and the hexagonal site of C. +1 is never the stable charge. Its own record has further notes. In O_C–O_C(+1), O has left its site.", "HSE06": 2.54, "DD-r²SCAN": 2.63, "HISS": 2.91, "r²SCAN": 2.08}, {"member": "(+1/0)", "note": "It lies on the hexagonal site of C and the hexagonal site of C. +1 is never the stable charge. Its own record has further notes. In O_C–O_C(+1), O has left its site. In O_C–O_C(0), O has left its site.", "HSE06": 2.19, "DD-r²SCAN": 2.41, "HISS": 2.63, "r²SCAN": 1.83}, {"member": "(0/-1)", "note": "It lies on the hexagonal site of C and the hexagonal site of C. Its own record has further notes. In O_C–O_C(0), O has left its site. In O_C–O_C(-1), O has left its site.", "HSE06": 3.08, "DD-r²SCAN": 3.17, "HISS": 3.51, "r²SCAN": 2.59}]}, {"quantity": "the mean of the two charges' relaxation energies, in eV", "methods_and_checks": ["DFT, in supercells of 120 to 224 sites, with the screened hybrid HSE06, r²SCAN with 1/ε∞ of exact exchange (DD-r²SCAN), the middle-range hybrid HISS and plain r²SCAN. Each has its own band edges and its own curves, along the line between the two charges' minima. A small v is a vacancy. These missed their lab check: 20 in HSE06, mostly in GaN, were too large by 0.17 eV on average (53% of their mean), as an offset and not a factor, though changes within a host were good to 28%."], "members": [{"member": "(+3/+2)", "note": "It lies on the hexagonal site of C and the hexagonal site of C. +3 is never the stable charge. Its own record has further notes.", "HSE06": 0.91, "DD-r²SCAN": 0.96, "HISS": 1.04, "r²SCAN": 0.84}, {"member": "(+2/+1)", "note": "It lies on the hexagonal site of C and the hexagonal site of C. +1 is never the stable charge. Its own record has further notes. In O_C–O_C(+1), O has left its site. HSE06's, DD-r²SCAN's, HISS's and r²SCAN's rest on an extended curve.", "HSE06": 0.78, "HISS": 0.95, "r²SCAN": 0.74}, {"member": "(+1/0)", "note": "It lies on the hexagonal site of C and the hexagonal site of C. +1 is never the stable charge. Its own record has further notes. In O_C–O_C(+1), O has left its site. In O_C–O_C(0), O has left its site.", "HSE06": 0.55, "DD-r²SCAN": 0.55, "HISS": 0.58, "r²SCAN": 0.51}, {"member": "(0/-1)", "note": "It lies on the hexagonal site of C and the hexagonal site of C. Its own record has further notes. In O_C–O_C(0), O has left its site. In O_C–O_C(-1), O has left its site. HSE06's, DD-r²SCAN's, HISS's and r²SCAN's rest on an extended curve.", "HSE06": 0.55, "DD-r²SCAN": 0.64, "HISS": 0.67, "r²SCAN": 0.53}]}, {"quantity": "the classical barrier to capturing an electron, in eV, where the level is in the gap and the curves give one under 2.5", "methods_and_checks": ["DFT, in supercells of 120 to 224 sites, with the screened hybrid HSE06, r²SCAN with 1/ε∞ of exact exchange (DD-r²SCAN), the middle-range hybrid HISS and plain r²SCAN. Each has its own band edges and its own curves, along the line between the two charges' minima. A small v is a vacancy. These missed their lab check: half of 16 in HSE06 were 0.12 to 2.3 eV where the measured activation energy is under 0.09, so a high one doesn't show that the real capture is slow."], "members": [{"member": "(+3/+2)", "note": "It lies on the hexagonal site of C and the hexagonal site of C. +3 is never the stable charge. Its own record has further notes. HSE06's is not found, as too few points count."}, {"member": "(+2/+1)", "note": "It lies on the hexagonal site of C and the hexagonal site of C. +1 is never the stable charge. Its own record has further notes. In O_C–O_C(+1), O has left its site. HSE06's is 0.0 to 0.1, by where the extension begins."}, {"member": "(+1/0)", "note": "It lies on the hexagonal site of C and the hexagonal site of C. +1 is never the stable charge. Its own record has further notes. In O_C–O_C(+1), O has left its site. In O_C–O_C(0), O has left its site. DD-r²SCAN's rests on an extended curve.", "r²SCAN": 0.07}, {"member": "(0/-1)", "note": "It lies on the hexagonal site of C and the hexagonal site of C. Its own record has further notes. In O_C–O_C(0), O has left its site. In O_C–O_C(-1), O has left its site.", "DD-r²SCAN": 0.05}]}, {"quantity": "the classical barrier to capturing a hole, in eV, where the level is in the gap and the curves give one under 2.5", "methods_and_checks": ["DFT, in supercells of 120 to 224 sites, with the screened hybrid HSE06, r²SCAN with 1/ε∞ of exact exchange (DD-r²SCAN), the middle-range hybrid HISS and plain r²SCAN. Each has its own band edges and its own curves, along the line between the two charges' minima. A small v is a vacancy. These missed their lab check: half of 16 in HSE06 were 0.12 to 2.3 eV where the measured activation energy is under 0.09, so a high one doesn't show that the real capture is slow."], "members": [{"member": "(+3/+2)", "note": "It lies on the hexagonal site of C and the hexagonal site of C. +3 is never the stable charge. Its own record has further notes."}, {"member": "(+2/+1)", "note": "It lies on the hexagonal site of C and the hexagonal site of C. +1 is never the stable charge. Its own record has further notes. In O_C–O_C(+1), O has left its site."}, {"member": "(+1/0)", "note": "It lies on the hexagonal site of C and the hexagonal site of C. +1 is never the stable charge. Its own record has further notes. In O_C–O_C(+1), O has left its site. In O_C–O_C(0), O has left its site."}, {"member": "(0/-1)", "note": "It lies on the hexagonal site of C and the hexagonal site of C. Its own record has further notes. In O_C–O_C(0), O has left its site. In O_C–O_C(-1), O has left its site. HSE06's is over 2.5."}]}]}